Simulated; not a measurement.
{"reaction": "[Ti(OH)₄(H₂O)₂] + C₅H₉NO₂ ⇌ [Ti(C₅H₈NO₂)(OH)₃(H₂O)] + 2 H₂O", "what": "Exchange of hydroxide, oxide or water for C₅H₉NO₂, to give Ti(IV) with 1 × L-prolinate, at a net charge of 0", "ligand": {"name": "L-prolinate", "as_a_neutral_molecule": "C₅H₉NO₂", "SMILES_without_its_movable_protons,_and_with_its_donors_numbered": "[O-:2]C(=[O:3])[C@@H]1CCC[NH:1]1"}, "about": "An equilibrium in water at 25 °C and infinite dilution, of the sort that decides what wet etches, cleans and polishes dissolve and keep in solution. A complex here has one central atom, and is given in its lowest form found, with whatever number of bound waters that has. Ions and ligands are crossed to fill series, so many of these species would really precipitate, polymerise or react further, or form too slowly to be seen, and none of that is considered.", "series": ["Exchange of hydroxide, oxide or water for C₅H₉NO₂, to give M(IV) with 1 × L-prolinate, at a net charge of 0", "Exchange of hydroxide, oxide or water for L, with a charge of 0, to give Ti(IV) with 1 × L, at a net charge of 0", "Exchange of hydroxide, oxide or water for C₅H₉NO₂, to give Ti(IV) with n × L-prolinate, at a net charge of 0", "Exchange of hydroxide, oxide or water for C₅H₉NO₂, to give Ti(IV) with 1 × L-prolinate, at a net charge of q"], "method": {"solvent": "There are two models of the water, both inside a continuum. The fuller one gives each solute 12 explicit outer waters, beyond any that are bound to its centre. The other has no outer waters. The continuum has no hydrogen bonds, and hydrates small or highly charged ions too weakly, so without outer waters a reaction that neutralises charge is often too favourable by many powers of ten.", "structures": "The learned potential OrbMol-v2, with a cheap continuum and corrections from DFT, searched the number of bound waters, the donors, the protons' places, the shape and the conformation. The lowest forms were then relaxed in B3LYP-D4 by PySCF, in C-PCM water with SMD's radii, with def2-SVP on H to F, def2-TZVP on heavier atoms (less the main groups' f functions), and diffuse functions on N, chalcogens and halogens. They were ranked by their free energy in ωB97M-V, the main method, less 8 kJ/mol for each bound water, which is our estimate of its gain from outer waters. The lowest was given outer waters, as were any close second and any likely form with one or two more bound waters, which may last only among outer ones. The lowest of those was then taken, by that method and the potential's vibrations, or by DFT's own where those were in doubt. It's used in every method. The model with no outer waters uses the form from which that cluster was begun, which needn't be its own lowest. Except under its clusters, a species is described below as it is with no outer waters.", "outer_waters": "The learned potential searched about 250 arrangements of the outer waters on that form, and B3LYP-D4 relaxed the whole of the likeliest cluster in which the solute keeps its protons and ligands. Its vibrations are from one-sided differences of DFT's forces, less the potential's estimate of their anharmonic error. A solute X has the chemical potential of X(H₂O)₁₂, less that of (H₂O)₁₂ at a twelfth of the liquid's concentration. One minimum so stands for the liquid's many arrangements. Bound waters may come off as it relaxes, which leaves more than 12 outer ones, and those further ones are subtracted at water's own chemical potential. The solute's conformation isn't searched again among the waters, so it may keep an inner hydrogen bond that they would really open. A free ligand, or an ion with only water's ligands, usually has the mean of two or three independent searches. Any CCSD(T) value with outer waters is ωB97M-V's, plus what CCSD(T) changes in the reaction without them, in which each proton is for this counted as H₃O⁺ less H₂O. There is none if a species has another form among the waters.", "free_energies": "All methods share the terms for nuclear motion: a rigid rotor with B3LYP-D4's unscaled harmonic vibrations, from differences of its forces, with Grimme's free-rotor entropy for modes under about 100 cm⁻¹. Small imaginary wavenumbers, which waters' nearly free turns often give, count as real. The terms include the spin's multiplicity and the symmetry number, which for a complex and its clusters is that of its donors on the nearest ideal polyhedron, halved if it's chiral and its ligand isn't. A linear complex has the whole molecule's, if that is larger. Other forms, conformers and orbital degeneracy aren't counted. Solutes are at 1 mol/L, and water is the pure liquid.", "stand_ins": "So it searched again, with a closed-shell element standing in for the centre, for the outer waters of [Ti(OH)₄(H₂O)₂], and for the outer waters of [Ti(C₅H₈NO₂)(OH)₃(H₂O)]. DFT relaxed both results with the real element, and the second was taken if it was clearly lower or a new form.", "energies": "Final energies are single points by PySCF, in the def2-TZVPD basis with density fitting, in SMD's continuum of water at 25 °C, with SMD18's radii for Br and I and at least 2 Å for each metal. Elements past Kr have def2's scalar-relativistic core potentials, and there is no other relativity, no spin–orbit coupling and no counterpoise correction. The second continuum is C-PCM, with 1.2 times the van der Waals radii (1.32 Å for H, and at least 2.4 Å for metals) and no surface tensions. The values in a vacuum are on the same structures. There most ions with two or more negative charges don't bind their last electrons, which only the basis holds in. CCSD(T) is a composite estimate of its basis limit in a vacuum, with ωB97M-V's solvation energy added: Hartree–Fock in quadruple zeta, MP2's correlation extrapolated from triple and quadruple zeta (both by PySCF), and Psi4's DLPNO-CCSD(T) less its local MP2 in triple zeta, with its normal cut-offs, but for a tight one on pairs and looser ones on triples. The bases are jun-cc-pV(n+d)Z for H, B to F and Al to Cl, cc-pwCVnZ for the d block, and aug-cc-pwCVnZ less its highest diffuse shell for the heavier p block, with core potentials from Cu on. The d block's outer cores and the heavier p block's d shells are correlated, and other cores are frozen. On 14 small reactions of ours, the local approximation was 0.014 eV (0.6% of their mean size) from canonical CCSD(T) on average, and at most 0.04 eV (3%), and bound every complex a little too weakly. The local approximation can err more for a metal's oxo ions than for other species. On seven such reactions it was within 0.04 eV of canonical CCSD(T) for four, and off by 1.0, 2.2 and 2.3 powers of ten for the rest, the last being for HMnO₄'s pKa with no outer waters, which it puts at −2.0 against the canonical −4.3 (about 50% off).", "water": "With outer waters, a water molecule's chemical potential is the step from (H₂O)₁₂ to (H₂O)₁₃, by the means of about 16 searches of each. Without them, it's that of one molecule in the continuum, at 55.34 mol/L.", "properties": "Charges, spins and Wiberg's bond orders are of ωB97M-V's orbitals in SMD, in intrinsic atomic orbitals that are built on the free atoms' Hartree–Fock orbitals. The frontier levels are that calculation's too, where the lowest empty one is often a diffuse state, and the dipole is about the centre of mass.", "tests": "Of 464 species that were searched again with twice the starts, 13 came out over 14 kJ/mol lower with outer waters, which is 2.5 powers of ten in a constant, and 13 as much higher. The largest fall was 25 kJ/mol. Of 925 searches of outer waters on ions that had several, 1 ended over 25 kJ/mol above their middle one, or the lower of two. Such a stray is left out, but wouldn't be noticed in a complex with a ligand, which nearly always has only one. In 189 reactions with no outer waters, ωB97M-V/def2-QZVPPD was 2.9 kJ/mol from the main method on average (4.2% of their free energies' mean size). In 189 reactions with no outer waters, ωB97M-V by Psi4 was 0.9 kJ/mol from the main method on average (1.3% of their free energies' mean size).", "runs": "The runs below include those on rival forms, whose warnings needn't apply to the forms that are used."}, "results": [{"model": "with 12 outer waters", "equation": "[Ti(OH)₄(H₂O)₂] + C₅H₉NO₂ ⇌ [Ti(C₅H₈NO₂)(OH)₃(H₂O)] + 2 H₂O", "known_error": "We found too few measured constants of this sort to check it. As a rough guide, this is the check of our binding constants. Against 553 binding constants that were measured, or follow from measured constants, ωB97M-V's values with 12 outer waters were 2.5 powers of ten off on average (50% of their mean size), with a mean error of +1.8.", "scatter": "Independent searches of one solute's outer waters scatter by about 6 kJ/mol, which here is a standard deviation of about 1.4 in the value.", "log₁₀ K of exchange": {"ωB97M-V": 7.0, "PBE0-D3(BJ)": 7.3, "r²SCAN-D4": 5.3, "CCSD(T)": 7.9}, "agreement": "The 4 methods agree in sign, and span 2.6, or 37% of ωB97M-V's value. They share the structures and the model of the water, whose errors aren't in that spread."}, {"model": "with no outer waters", "equation": "[Ti(OH)₄(H₂O)₂] + C₅H₉NO₂ ⇌ [Ti(C₅H₈NO₂)(OH)₃(H₂O)] + 2 H₂O", "known_error": "We found too few measured constants of this sort to check it. As a rough guide, this is the check of our binding constants. Against 553 binding constants that were measured, or follow from measured constants, ωB97M-V's values with no outer waters were 9.3 powers of ten off on average (185% of their mean size), with a mean error of +9.3.", "log₁₀ K of exchange": {"ωB97M-V": 7.2, "PBE0-D3(BJ)": 7.3, "r²SCAN-D4": 5.9, "LC-ωPBE-D3(BJ)": 8.2, "CCSD(T)": 8.1}, "agreement": "The 5 methods agree in sign, and span 2.3, or 32% of ωB97M-V's value. They share the structures and the model of the water, whose errors aren't in that spread.", "in_another_continuum": {"ωB97M-V in C-PCM": 8.9}}], "free_energy's_parts_kJ_per_mol": {"ωB97M-V energy in a vacuum": -107.9, "ωB97M-V SMD solvation": 76.1, "B3LYP-D4 nuclear motion, with spin and symmetry": -9.5, "total with no outer waters": -41.3, "ωB97M-V change to the model with outer waters": 1.2, "total with 12 outer waters": -40.2}, "species": [{"species": "[Ti(OH)₄(H₂O)₂]", "spin": "singlet", "coordination_number": 6, "shape": "distorted octahedral", "opposite_each_other": ["H₂O and OH", "H₂O and OH", "OH and OH"], "bonds_to_the_centre": [{"donor": "OH", "B3LYP-D4_lengths_Å": [1.843, 1.851, 1.873, 1.9], "ωB97M-V_bond_orders": [0.96, 0.92, 0.86, 0.77]}, {"donor": "H₂O", "B3LYP-D4_lengths_Å": [2.32, 2.424], "ωB97M-V_bond_orders": [0.22, 0.17]}], "ωB97M-V_charges_e": {"Ti": 1.49, "OH, on average": -0.43, "H₂O, on average": 0.12}, "most_positive_proton": {"on": "O", "ωB97M-V_charge_e": 0.427, "B3LYP-D4_bond_length_Å": 0.97}, "ωB97M-V_levels_eV": {"highest filled": -10.737, "lowest empty": 0.595}, "ωB97M-V_dipole_D": 10.85, "ωB97M-V_SMD_solvation_energy_kJ_per_mol": -156.3, "CCSD_T1_diagnostic": 0.0224, "B3LYP-D4_zero_point_energy_kJ_per_mol": 260.5, "symmetry_number": 2, "searched": {"relaxations by the learned potential": 264, "constitutions ranked by DFT": 17, "forms that DFT began to relax": 7}, "other_forms": [{"form": "[Ti(OH)₄]", "spin": "singlet", "shape": "tetrahedral", "donors": {"OH": 4}, "free_energy_above_it_with_no_outer_waters_kJ_per_mol": {"ωB97M-V": -23.2, "PBE0-D3(BJ)": -31.7, "r²SCAN-D4": -17.3, "LC-ωPBE-D3(BJ)": -33.4}}, {"form": "[Ti(OH)₄(H₂O)]", "spin": "singlet", "shape": "trigonal bipyramidal", "donors": {"OH": 4, "H₂O": 1}, "free_energy_above_it_with_no_outer_waters_kJ_per_mol": {"ωB97M-V": -15.1, "PBE0-D3(BJ)": -18.9, "r²SCAN-D4": -11.7, "LC-ωPBE-D3(BJ)": -19.8}}], "forms_compared_with_outer_waters": {"about": "Each is from its own search, and as DFT left it. Their free energies are by ωB97M-V and the learned potential's vibrations, and are unsure by about 10 kJ/mol. ", "forms": [{"form": "[Ti(OH)₄(H₂O)₂]", "spin": "singlet", "shape": "octahedral", "donors": {"OH": 4, "H₂O": 2}, "free_energy_kJ_per_mol": 0}, {"form": "[Ti(OH)₄(H₂O)]", "spin": "singlet", "shape": "trigonal bipyramidal", "donors": {"OH": 4, "H₂O": 1}, "free_energy_kJ_per_mol": 0}, {"form": "[Ti(OH)₄]", "spin": "singlet", "shape": "tetrahedral", "donors": {"OH": 4}, "free_energy_kJ_per_mol": 4}]}, "its_clusters_with_outer_waters": [{"hydrogen_bonds_given_to_the_outer_waters": 8, "hydrogen_bonds_taken_from_them": 6, "ωB97M-V_charge_on_them_e": 0.03, "B3LYP-D4_bonds_to_the_centre_Å": {"OH": [1.845, 1.846, 1.859, 1.969], "H₂O": [2.232, 2.536]}, "ωB97M-V_chemical_potential_less_that_with_no_outer_waters_kJ_per_mol": 7.1}, {"hydrogen_bonds_given_to_the_outer_waters": 6, "hydrogen_bonds_taken_from_them": 6, "ωB97M-V_charge_on_them_e": 0.01, "B3LYP-D4_bonds_to_the_centre_Å": {"OH": [1.823, 1.834, 1.872, 1.958], "H₂O": [2.372, 2.415]}, "ωB97M-V_chemical_potential_less_that_with_no_outer_waters_kJ_per_mol": -1.8}]}, {"species": "C₅H₉NO₂", "spin": "singlet", "the_ligands'_movable_protons_are_on": {"amine N": 1}, "most_positive_proton": {"on": "N", "ωB97M-V_charge_e": 0.379, "B3LYP-D4_bond_length_Å": 1.026}, "ωB97M-V_most_negative_donor's_charge_e": -0.75, "ωB97M-V_levels_eV": {"highest filled": -9.943, "lowest empty": 1.042}, "ωB97M-V_dipole_D": 14.95, "ωB97M-V_SMD_solvation_energy_kJ_per_mol": -148.9, "CCSD_T1_diagnostic": 0.014, "B3LYP-D4_zero_point_energy_kJ_per_mol": 382.3, "symmetry_number": 1, "searched": {"relaxations by the learned potential": 352, "constitutions ranked by DFT": 4, "forms that DFT began to relax": 12}, "its_clusters_with_outer_waters": [{"hydrogen_bonds_given_to_the_outer_waters": 1, "hydrogen_bonds_taken_from_them": 4, "ωB97M-V_charge_on_them_e": -0.17, "ωB97M-V_chemical_potential_less_that_with_no_outer_waters_kJ_per_mol": -0.9}, {"hydrogen_bonds_given_to_the_outer_waters": 1, "hydrogen_bonds_taken_from_them": 4, "ωB97M-V_charge_on_them_e": -0.16, "ωB97M-V_chemical_potential_less_that_with_no_outer_waters_kJ_per_mol": -3.7}, {"hydrogen_bonds_given_to_the_outer_waters": 1, "hydrogen_bonds_taken_from_them": 4, "ωB97M-V_charge_on_them_e": -0.17, "ωB97M-V_chemical_potential_less_that_with_no_outer_waters_kJ_per_mol": -1.1}]}, {"species": "[Ti(C₅H₈NO₂)(OH)₃(H₂O)]", "spin": "singlet", "coordination_number": 6, "shape": "distorted octahedral", "opposite_each_other": ["H₂O and OH", "OH and amine N of C₅H₈NO₂", "OH and carboxyl O of C₅H₈NO₂"], "bonds_to_the_centre": [{"donor": "carboxyl O of C₅H₈NO₂", "B3LYP-D4_lengths_Å": [2.018], "ωB97M-V_bond_orders": [0.49]}, {"donor": "amine N of C₅H₈NO₂", "B3LYP-D4_lengths_Å": [2.252], "ωB97M-V_bond_orders": [0.34]}, {"donor": "OH", "B3LYP-D4_lengths_Å": [1.835, 1.842, 1.855], "ωB97M-V_bond_orders": [0.98, 0.94, 0.93]}, {"donor": "H₂O", "B3LYP-D4_lengths_Å": [2.306], "ωB97M-V_bond_orders": [0.21]}], "ωB97M-V_charges_e": {"Ti": 1.46, "C₅H₈NO₂": -0.44, "OH, on average": -0.39, "H₂O": 0.13}, "most_positive_proton": {"on": "O", "ωB97M-V_charge_e": 0.431, "B3LYP-D4_bond_length_Å": 0.971}, "ωB97M-V_levels_eV": {"highest filled": -10.157, "lowest empty": 0.606}, "ωB97M-V_dipole_D": 13.46, "ωB97M-V_SMD_solvation_energy_kJ_per_mol": -167.5, "CCSD_T1_diagnostic": 0.0203, "B3LYP-D4_zero_point_energy_kJ_per_mol": 517.8, "symmetry_number": 1, "searched": {"relaxations by the learned potential": 220, "constitutions ranked by DFT": 32, "forms that DFT began to relax": 9}, "other_forms": [{"form": "[Ti(C₅H₈NO₂)(OH)₃]", "spin": "singlet", "shape": "trigonal bipyramidal", "donors": {"carboxyl O of C₅H₈NO₂": 1, "amine N of C₅H₈NO₂": 1, "OH": 3}, "free_energy_above_it_with_no_outer_waters_kJ_per_mol": {"ωB97M-V": 10.3, "PBE0-D3(BJ)": 5.3, "r²SCAN-D4": 11.0, "LC-ωPBE-D3(BJ)": 6.1}}, {"form": "[Ti(C₅H₉NO₂)(OH)₄]", "spin": "singlet", "shape": "trigonal bipyramidal", "donors": {"carboxyl O of C₅H₉NO₂": 1, "OH": 4}, "the_ligands'_movable_protons_are_on": {"amine N": 1}, "free_energy_above_it_with_no_outer_waters_kJ_per_mol": {"ωB97M-V": 19.6, "PBE0-D3(BJ)": 16.6, "r²SCAN-D4": 14.2, "LC-ωPBE-D3(BJ)": 20.5}}], "B3LYP-D4_harmonic_wavenumbers_cm⁻¹": "18 52 82 107 130 140 151 164 179 185 214 216 226 244 245 256 260 271 310 335 404 437 486 502 517 550 559 583 628 646 660 676 712 787 868 879 904 932 945 991 1026 1045 1095 1103 1193 1208 1237 1274 1317 1327 1341 1356 1375 1423 1444 1454 1467 1577 1660 3048 3060 3082 3089 3116 3133 3146 3517 3754 3795 3802 3818 3832", "B3LYP-D4_atoms_Å": "Ti 0.000 0.000 0.000; O -1.998 -0.282 -0.004; C -2.655 -1.049 -0.815; O -3.879 -1.195 -0.776; C -1.814 -1.768 -1.859; C -2.009 -3.301 -1.878; C -0.611 -3.828 -2.217; C 0.291 -2.864 -1.448; N -0.361 -1.529 -1.613; H -2.086 -1.334 -2.833; H -2.315 -3.655 -0.881; H -2.781 -3.603 -2.599; H -0.418 -3.748 -3.300; H -0.461 -4.875 -1.916; H 1.326 -2.816 -1.812; H 0.307 -3.122 -0.380; H 0.028 -1.092 -2.450; O -0.122 1.589 0.948; O 1.709 0.094 -0.682; O 0.256 -1.189 1.374; O -0.586 1.262 -1.838; H 1.096 -1.662 1.479; H -1.423 1.747 -1.751; H 0.077 1.930 -2.072; H 2.106 -0.376 -1.429; H -0.500 2.402 0.578", "its_clusters_with_outer_waters": [{"hydrogen_bonds_given_to_the_outer_waters": 4, "hydrogen_bonds_taken_from_them": 6, "ωB97M-V_charge_on_them_e": -0.05, "B3LYP-D4_bonds_to_the_centre_Å": {"carboxyl O of C₅H₈NO₂": [2.048], "amine N of C₅H₈NO₂": [2.265], "OH": [1.822, 1.854, 1.868], "H₂O": [2.184]}, "ωB97M-V_chemical_potential_less_that_with_no_outer_waters_kJ_per_mol": -16.1}], "the_first_cluster's_B3LYP-D4_atoms_Å": "Ti 0.000 0.000 0.000; O -1.944 -0.629 -0.143; C -2.340 -1.621 -0.866; O -3.492 -2.075 -0.827; C -1.304 -2.236 -1.787; C -1.030 -3.725 -1.502; C 0.399 -3.898 -2.022; C 1.077 -2.605 -1.565; N 0.014 -1.553 -1.649; H -1.677 -2.117 -2.817; H -1.070 -3.913 -0.418; H -1.766 -4.375 -1.994; H 0.398 -3.964 -3.122; H 0.898 -4.794 -1.624; H 1.936 -2.309 -2.181; H 1.414 -2.693 -0.523; H 0.174 -0.990 -2.485; O -0.418 1.438 1.117; O 1.712 0.355 -0.514; O 0.271 -1.262 1.330; O -0.677 1.188 -1.703; H 1.155 -1.594 1.551; H -1.497 1.727 -1.578; H -0.030 1.772 -2.173; H 2.113 0.318 -1.422; H -0.580 2.350 0.764; O -0.889 3.999 0.287; H -0.062 4.246 -0.188; H -1.568 3.774 -0.384; O -3.871 1.187 0.741; H -3.249 0.480 0.457; H -3.473 1.510 1.585; O -1.903 4.622 2.762; H -1.198 4.947 3.342; H -1.477 4.502 1.881; O -1.847 -2.390 2.799; H -1.151 -1.972 2.247; H -2.703 -2.098 2.421; O 1.107 2.782 -2.988; H 0.779 3.278 -3.753; H 1.333 3.455 -2.294; O 2.883 2.574 0.665; H 2.519 1.762 0.238; H 2.464 2.564 1.556; O -2.845 2.764 -1.212; H -3.339 2.262 -0.510; H -3.492 2.998 -1.894; O 1.393 2.212 3.011; H 0.689 1.882 2.398; H 1.011 3.003 3.421; O -2.402 1.873 3.001; H -2.284 2.849 3.034; H -1.648 1.580 2.441; O 2.618 0.502 -3.048; H 3.566 0.677 -3.142; H 2.178 1.377 -3.160; O -4.422 -1.697 1.767; H -4.191 -1.832 0.818; H -4.525 -0.733 1.833; O 1.590 4.364 -0.856; H 2.127 3.769 -0.259; H 2.065 5.208 -0.902"}], "run_times": ["a search by a learned potential (OrbMol-v2, with a cheap continuum), with single points by B3LYP-D4 in C-PCM water in PySCF, 4 runs (3 to 18 atoms): 18 to 151 s each on 8 vCPUs (AMD EPYC).", "relaxation of the likeliest forms by B3LYP-D4 in C-PCM water, in PySCF, 2 runs (15 atoms): 50 to 184 s each on 8 vCPUs (AMD EPYC, Intel Xeon).", "a search by a learned potential (OrbMol-v2, with a cheap continuum), with single points and forces by B3LYP-D4 in C-PCM water in PySCF (18 atoms): 146 s on 8 vCPUs (Intel Xeon).", "relaxation of the likeliest forms by B3LYP-D4 in C-PCM water, in PySCF, 3 runs (3 to 17 atoms): 17 to 364 s each on 4 vCPUs (AMD EPYC).", "vibrations by B3LYP-D4 in C-PCM water, in PySCF, 3 runs (3 to 12 atoms): 5 to 366 s each on 4 vCPUs (AMD EPYC).", "def2-TZVPD single points in PySCF, in four functionals in SMD water, and in ωB97M-V also in C-PCM and a vacuum, 8 runs (3 to 23 atoms): 11 to 1,072 s each on 4 vCPUs (AMD EPYC, Intel Xeon).", "vibrations by B3LYP-D4 in C-PCM water, in PySCF, 5 runs (15 to 26 atoms): 143 to 1,022 s each on 16 vCPUs (AMD EPYC, Intel Xeon).", "a search for forms with more bound waters by a learned potential (OrbMol-v2, with a cheap continuum), with single points by B3LYP-D4 in C-PCM water in PySCF, 2 runs (18 to 29 atoms): 66 to 102 s each on 8 vCPUs (Intel Xeon).", "a search of outer waters by a learned potential (OrbMol-v2, with a cheap continuum), 12 runs (45 to 62 atoms): 400 to 1,416 s each on 32 vCPUs (AMD EPYC, Intel Xeon).", "relaxation with outer waters by B3LYP-D4 in C-PCM water, in PySCF, 19 runs (45 to 53 atoms): 397 to 1,223 s each on 16 vCPUs (AMD EPYC, Intel Xeon).", "a search of outer waters by a learned potential (OrbMol-v2, with a cheap continuum), with a closed-shell stand-in for the centre, 9 runs (45 to 62 atoms): 612 to 2,088 s each on 32 vCPUs (AMD EPYC, Intel Xeon).", "def2-TZVPD single points in PySCF, in three functionals in SMD water, 11 runs (45 to 53 atoms): 791 to 1,201 s each on 16 vCPUs (AMD EPYC, Intel Xeon).", "vibrations with outer waters by B3LYP-D4 in C-PCM water, in PySCF, 13 runs (51 to 62 atoms): 1,233 to 3,052 s each on 32 vCPUs (AMD EPYC, Intel Xeon).", "a search by a learned potential (OrbMol-v2, with a cheap continuum), with single points and forces by B3LYP-D4 in C-PCM water in PySCF (32 atoms): 881 s on 16 vCPUs (AMD EPYC).", "relaxation of the likeliest forms by B3LYP-D4 in C-PCM water, in PySCF (29 atoms): 1,040 s on 16 vCPUs (Intel Xeon).", "def2-TZVPD single points in PySCF, in four functionals in SMD water, and in ωB97M-V also in C-PCM and a vacuum, 3 runs (26 to 29 atoms): 568 to 760 s each on 8 vCPUs (AMD EPYC).", "relaxation with outer waters by B3LYP-D4 in C-PCM water, in PySCF, 2 runs (62 atoms): 952 to 1,110 s each on 32 vCPUs (AMD EPYC).", "def2-TZVPD single points in PySCF, in three functionals in SMD water (62 atoms): 1,317 s on 32 vCPUs (AMD EPYC)."]}